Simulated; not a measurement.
{"formula": "Ca2ZnPN", "space_group": "P2_1/m", "property": "quasiparticle band gap", "method": {"name": "G₀W₀ from r²SCAN with the DFT code's correction for the incomplete basis and the self-energy's off-diagonal terms, without phonons or spin–orbit coupling, but for the values that name the coupling", "program": "The DFT code, with the basis correction and the off-diagonal terms from", "known_error": "In our tests on 8 compounds of Zn, G₀W₀ from r²SCAN with the basis correction and the self-energy's diagonal alone missed 4 measured band gaps by 0.3 eV on average (by 11% in the median) and by 0.6 at worst, and was too wide in 3 and too narrow in 1. It lay from 0.13 eV below to 1.20 eV above the 4 measured optical gaps, which excitons can lower, and differed from them by 18% in the median. Spin–orbit coupling was included in those tests. This record also has the off-diagonal terms, which usually narrow the gaps of Zn's oxides. With them and with spin–orbit coupling, in 3 compounds of Zn, G₀W₀ from r²SCAN missed 3 measured band gaps by 0.2 eV on average (by 9% in the median) and by 0.3 at worst, and was too wide in 2 and too narrow in 1."}, "notes": ["For the gap with spin–orbit coupling, each band edge is moved as the coupling moves it in r²SCAN.", "Coordinates of k are in the reciprocal axes of the conventional cell."], "structure": {"cell": {"a": 6.582, "b": 3.768, "c": 7.902, "beta": 107.37}, "sites": [["Ca", "2e", 0.1739, 0.25, 0.3755], ["Ca", "2e", 0.194, 0.25, 0.9657], ["Zn", "2e", 0.5264, 0.25, 0.7457], ["P", "2e", 0.6902, 0.25, 0.3029], ["N", "2e", 0.8301, 0.25, 0.8271]], "relaxed_in": "r²SCAN", "starting_structure": "a calculated one from the Alexandria database"}, "values": {"band_gap_eV": 2.05, "gap_type": "indirect", "valence_top_at": "Γ", "conduction_bottom_at": "near k = (0.32, 0.5, −0.22)", "least_direct_gap_eV": 2.36, "least_direct_gap_at": "near k = (0.03, 0, −0.07)", "numerical_error_eV": 0.25, "quasiparticle_weight_at_valence_top": 0.76, "quasiparticle_weight_at_conduction_bottom": 0.79, "gap_between_the_same_states_in_r²SCAN_eV": 1.18, "gap_between_the_same_states_with_bare_exchange_eV": 7.6, "band_gap_with_spin_orbit_eV": 2.05, "least_direct_gap_with_spin_orbit_eV": 2.36}, "ground_state": {"method": "r²SCAN", "program": "dft", "energy_above_hull_meV_per_atom": 16, "band_gap_eV": 1.18, "magnetic_order": "none"}, "notes_on_the_results": {"notes": ["On 96 k-points, with the screening and the empty bands cut off at 100 eV, G₀W₀'s gap is an unconverged 1.88 eV between the two states that form the edges with the basis correction, but before the bands mix. Extrapolating the mesh, from 30 and 96 points, changes that by 0.00 eV. The DFT code's own correction for the incomplete basis, taken from two further runs on that finer mesh, one without it and one with it and with the program's own choice of bands and screening cutoff, changes it by +0.25 eV. The self-energy's off-diagonal terms, which let the bands mix, are from one more run on that mesh, and change the gap by −0.07 eV. An edge lies between the mesh's points, where the correction is interpolated. The numerical error is about ±0.25 eV, mostly from the basis. The basis's share of that error isn't measured for this crystal, but is taken as 40% of the correction, and at least 0.25 eV. That of the mixing isn't estimated, and is left out.", "Where r²SCAN mixes Zn's filled 3d levels into the valence top, the off-diagonal terms can undo part of that and raise the top, though no second code has checked by how much.", "The weights Z, the gaps between the same states and any remark on the bands' order are for the states before they mix.", "The compact d levels of Zn converge very slowly with the basis in GW, so where they form a band edge, the gap rests on the DFT code's correction for that basis, and may be off by a few tenths of an eV. Its accuracy isn't established for Zn, where the error may be larger.", "Spin–orbit coupling changes r²SCAN's gap by under 0.02 eV.", "The quasiparticle equation is linearised, but for the off-diagonal terms' effect, which is the difference between its roots with and without them. The weights Z are from the runs without the basis correction.", "The DFT code gives the quasiparticle levels and their correction for the basis, and our own scripts extrapolate them in k-points and interpolate them onto a denser mesh of k-points."]}, "run_times": {"this_property": ["G₀W₀@r²SCAN quasiparticle energies with their ground state (10 atoms, 30 k-points, 467 bands, 100 eV screening cutoff): 34 s on 4 vCPUs (Intel Xeon).", "G₀W₀@r²SCAN quasiparticle energies with their ground state (10 atoms, 96 k-points, 467 bands, 100 eV screening cutoff): 62 s on 16 vCPUs (Intel Xeon).", "r²SCAN single point with band energies, 2 runs (10 atoms, 50 k-points): 8 s (bands at 2 k-points) and 11 s (bands at 38 k-points) on 4 vCPUs (Intel Xeon).", "G₀W₀@r²SCAN quasiparticle energies without the basis correction, with their ground state (10 atoms, 96 k-points, 467 bands, 100 eV screening cutoff): 7.9 min on 4 vCPUs (Intel Xeon).", "G₀W₀@r²SCAN quasiparticle energies with the basis correction, with their ground state (10 atoms, 96 k-points, 286 bands, 100 eV screening cutoff): 7.8 min on 4 vCPUs (Intel Xeon).", "G₀W₀@r²SCAN quasiparticle energies with the basis correction and off-diagonal terms, with their ground state (10 atoms, 96 k-points, 286 bands, 100 eV screening cutoff): 7.2 min on 4 vCPUs (Intel Xeon).", "r²SCAN+SOC single point with band energies (10 atoms, 50 k-points, with a search for the band edges over many further k-points): 11 s on 16 vCPUs (Intel Xeon).", "Together these used 1.9 vCPU-hours."]}}